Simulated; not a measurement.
{"formula": "RbI2Br", "space_group": "Cm", "property": "effective masses", "method": {"name": "r²SCAN+rVV10 without spin–orbit coupling or phonons, as the bare bands' conductivity masses, averaged over each edge's carriers at 300 K", "program": "The DFT code and BoltzTraP2 26.3.1", "known_error": "In our tests against HSE06 with spin–orbit coupling, r²SCAN's mean masses were 8% off for the electrons of 12 semiconductors and 13% off for the holes of nine, which were mostly too light."}, "notes": ["A carrier's mass is the harmonic mean over directions.", "The distance to the next band is the least at one k-point, among the states within 0.1 eV of the edge.", "Spin–orbit coupling on its heavy atoms can change the masses markedly.", "Coordinates of k are in the reciprocal axes of the conventional cell.", "The remaining notes are on the crystal's structure and ground state.", "The gap of a halide in r²SCAN+rVV10 is typically 25 to 35% too narrow, by our tests.", "With spin–orbit coupling a gap in r²SCAN+rVV10 is usually too narrow, so it needn't be nearer the real one than the gap without."], "caution": "The crystal's structure or ground state is in some doubt; see the notes after the results.", "values": {"electron_mass_mₑ": 0.91, "electron_masses_by_direction_mₑ": {"at 12° from [101]": 0.36, "along b": 2.7, "at 20° from [10−1]": 4.9}, "electron_density_of_states_mass_mₑ": 2.2, "effective_density_of_conduction_states_at_300_K_per_cm3": 8.4e+19, "conduction_bottom_at": "near k = (0.45, 0, 0.22)", "distance_to_the_next_conduction_band_eV": 2.97, "hole_mass_mₑ": 1.5, "hole_masses_by_direction_mₑ": {"at 22° from c": 0.88, "at 3° from [10−1]": 1.6, "along b": 4.7}, "hole_density_of_states_mass_mₑ": 1.8, "effective_density_of_valence_states_at_300_K_per_cm3": 6.3e+19, "valence_top_at": "zone-boundary point k = (1, 0, 0.5)", "distance_to_the_next_valence_band_eV": 0.2}, "structure": {"cell": {"a": 10.393, "b": 5.602, "c": 5.843, "beta": 77.22}, "sites": [["Rb", "2a", 0, 0, 0], ["I", "2a", 0.2986, 0, 0.3035], ["I", "2a", 0.5005, 0, 0.5644], ["Br", "2a", 0.6903, 0, 0.8385]], "relaxed_in": "r²SCAN+rVV10", "starting_structure": "a calculated one from the Alexandria database"}, "ground_state": {"method": "r²SCAN+rVV10", "program": "dft", "energy_above_hull_meV_per_atom": 55, "magnetic_order": "none"}, "notes_on_the_results": {"notes": ["The remaining notes are on the crystal's structure and ground state.", "The crystal's relaxation moved far from the starting structure.", "The crystal lies 55 meV per atom above another structure of this formula, one built by analogy in space group Pnma."]}, "run_times": {"this_property": ["r²SCAN+rVV10 single point with band energies, 2 runs (4 atoms, 60 k-points): 9 s (bands at 1 k-point) and 20 s (bands at 105 k-points) on 4 vCPUs (Intel Xeon).", "r²SCAN+rVV10 single point with band energies, 4 runs (4 atoms, 60 k-points): from 4 s to 11 s (both of those: bands at 320 k-points) on 16 vCPUs, summing to 31 s.", "BoltzTraP2, band interpolation and Boltzmann transport (4 atoms, 3 bands, 605 irreducible k-points): 7 s on 4 vCPUs (Intel Xeon).", "Together these used 11 vCPU-minutes."]}}